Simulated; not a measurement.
{"formula": "LaZnF5", "space_group": "C2/c", "property": "phonon spectrum", "method": {"name": "harmonic phonons by finite displacements in r²SCAN", "program": "The DFT code for the forces and phonopy 4.13 for the interpolation, with our own scripts for the force constants and sums", "known_error": "In our tests of r²SCAN on insulators without moments, the highest optical frequency at Γ, without any longitudinal shift, was typically 1.3% from the measured one (91 crystals) and the entropy at 298 K 1.2% (62), with nine in ten within about 6 and 4%, but one soft polar mode was 30% too low."}, "notes": ["The force constants are from frozen waves at 6 distinct wavevectors, on a superlattice that is at least 11 Å across.", "The LO–TO splitting is from Born charges and ε∞ found by perturbation theory with r²SCAN.", "The optical frequencies at Γ are without the shift of the longitudinal modes.", "The sums over the modes are given whether or not the crystal survives to each temperature, and leave out anharmonicity and thermal expansion.", "An instability between the calculated wavevectors could be missed, as could a weak one to a uniform strain.", "The Debye temperature is that of a Debye spectrum with the same mean frequency, and can lie far from the usual one, which rests on the sound waves.", "The dispersion's lines are in the reciprocal axes of the conventional cell, and run from Γ up to the wave that doubles the primitive cell. A point with * is interpolated, which is least sure for the lowest branches, and can make a real mode imaginary. At ζ = 0 the longitudinal modes have their shift for that direction.", "Wavevectors q are in the reciprocal axes of the conventional cell.", "The remaining notes are on the crystal's structure and ground state.", "The gap of a halide in r²SCAN is typically 25 to 35% too narrow, by our tests."], "values": {"has_imaginary_modes": false, "highest_frequency_cm-1": 581, "optical_frequencies_at_gamma_cm-1": [28, 46, 54, 78, 93, 97, 110, 117, 129, 131, 131, 159, 166, 174, 177, 179, 183, 190, 208, 221, 223, 238, 242, 246, 249, 257, 280, 290, 292, 298, 309, 334, 337, 377, 383, 451, 509, 511, 512], "highest_longitudinal_frequency_at_gamma_cm-1": 581, "frequencies_at_zone_boundary_cm-1": {"q = (1, 0, 0)": [25, 39, 46, 59, 60, 79, 91, 108, 112, 114, 119, 122, 132, 132, 152, 159, 165, 166, 181, 182, 184, 190, 218, 221, 245, 247, 250, 254, 281, 290, 292, 301, 307, 307, 338, 381, 384, 406, 450, 509, 510, 534], "q = (1/2, 1/2, 0)": [30, 50, 59, 62, 70, 76, 93, 94, 104, 115, 124, 125, 128, 134, 136, 142, 150, 155, 173, 180, 217, 221, 226, 228, 238, 240, 245, 250, 256, 270, 280, 293, 322, 325, 338, 386, 398, 408, 448, 507, 528, 530], "q = (0, 0, 1/2)": [43, 43, 59, 59, 69, 69, 80, 80, 101, 101, 110, 110, 137, 137, 157, 157, 179, 179, 188, 188, 201, 201, 218, 218, 236, 236, 251, 251, 275, 275, 298, 298, 328, 328, 353, 353, 376, 376, 504, 504, 516, 516], "q = (1, 0, 1/2)": [55, 55, 71, 71, 85, 85, 101, 101, 105, 105, 117, 117, 127, 127, 152, 152, 169, 169, 174, 174, 185, 185, 226, 226, 249, 249, 266, 266, 276, 276, 282, 282, 328, 328, 338, 338, 397, 397, 476, 476, 534, 534], "q = (1/2, 1/2, 1/2)": [56, 66, 70, 73, 74, 84, 86, 91, 101, 106, 109, 114, 122, 124, 144, 158, 169, 177, 181, 188, 195, 207, 213, 218, 228, 229, 252, 258, 260, 261, 295, 297, 322, 338, 359, 360, 385, 402, 478, 496, 514, 533]}, "dispersion_cm-1": {"(ζ, 0, 0)": {"ζ = 0": [0, 0, 0, 28, 46, 54, 78, 93, 98, 110, 117, 129, 131, 131, 160, 166, 177, 179, 183, 190, 208, 221, 221, 223, 238, 242, 246, 250, 257, 280, 290, 292, 298, 309, 334, 337, 377, 383, 509, 511, 512, 581], "ζ = 1/2*": [22, 29, 34, 61, 63, 64, 86, 96, 110, 111, 117, 124, 124, 134, 151, 162, 174, 176, 186, 187, 190, 197, 215, 243, 246, 247, 254, 256, 256, 281, 287, 299, 304, 309, 337, 356, 384, 419, 449, 491, 529, 567], "ζ = 1": [25, 39, 46, 59, 60, 79, 91, 108, 112, 114, 119, 122, 132, 132, 152, 159, 165, 166, 181, 182, 184, 190, 218, 221, 245, 247, 250, 254, 281, 290, 292, 301, 307, 307, 338, 381, 384, 406, 450, 509, 510, 534]}, "(0, ζ, 0)": {"ζ = 0": [0, 0, 0, 28, 46, 54, 77, 97, 102, 110, 129, 131, 131, 144, 159, 169, 174, 177, 179, 183, 190, 208, 221, 223, 240, 242, 245, 249, 257, 290, 292, 298, 309, 334, 337, 364, 383, 437, 451, 509, 512, 517], "ζ = 1/2*": [39, 49, 60, 65, 69, 76, 80, 103, 105, 114, 124, 125, 128, 130, 133, 146, 152, 167, 172, 190, 201, 208, 213, 223, 235, 239, 240, 256, 269, 277, 281, 293, 328, 337, 343, 370, 397, 429, 451, 499, 506, 532], "ζ = 1": [25, 39, 46, 59, 60, 79, 91, 108, 112, 114, 119, 122, 132, 132, 152, 159, 165, 166, 181, 182, 184, 190, 218, 221, 245, 247, 250, 254, 281, 290, 292, 301, 307, 307, 338, 381, 384, 406, 450, 509, 510, 534]}, "(0, 0, ζ)": {"ζ = 0": [0, 0, 0, 28, 46, 54, 89, 93, 100, 110, 117, 131, 131, 142, 159, 166, 177, 179, 179, 183, 190, 208, 221, 223, 238, 242, 249, 257, 280, 284, 290, 292, 298, 334, 337, 371, 377, 393, 504, 509, 511, 512], "ζ = 1/4*": [29, 34, 38, 49, 54, 59, 87, 92, 96, 110, 113, 120, 120, 146, 164, 172, 173, 176, 180, 185, 201, 202, 216, 225, 234, 244, 246, 256, 274, 281, 294, 299, 308, 333, 339, 371, 377, 382, 504, 506, 514, 514], "ζ = 1/2": [43, 43, 59, 59, 69, 69, 80, 80, 101, 101, 110, 110, 137, 137, 157, 157, 179, 179, 188, 188, 201, 201, 218, 218, 236, 236, 251, 251, 275, 275, 298, 298, 328, 328, 353, 353, 376, 376, 504, 504, 516, 516]}}, "density_of_states": {"bin_width_cm-1": 40, "percent_of_modes": [2, 11, 15, 11, 11, 11, 11, 7, 6, 5, 2, 2, 4, 4, 0]}, "mean_frequency_cm-1": 223, "mean_frequency_by_element_cm-1": {"La": 143, "Zn": 194, "F": 245}, "debye_temperature_of_the_mean_frequency_K": 428, "widest_gap_cm-1": 9, "branch_groups": [{"branches": 38, "range_cm-1": [0, 439], "kinetic_energy_percent": {"F": 69, "La": 16, "Zn": 15}}, {"branches": 4, "range_cm-1": [448, 581], "kinetic_energy_percent": {"F": 92}}], "zero_point_energy_meV_per_atom": 41.5, "vibrational_free_energy_meV_per_atom": {"50 K": 41, "100 K": 38, "200 K": 21, "298 K": -5, "600 K": -126, "1000 K": -344}, "vibrational_entropy_J_per_K_mol_atoms": {"50 K": 3.4, "100 K": 9.8, "200 K": 21.2, "298 K": 29.6, "600 K": 45.9, "1000 K": 58.4}, "isochoric_heat_capacity_J_per_K_mol_atoms": {"50 K": 6.0, "100 K": 12.9, "200 K": 19.7, "298 K": 22.2, "600 K": 24.2, "1000 K": 24.7}, "isochoric_specific_heat_at_298_K_J_per_g_K": 0.518, "mean_on_site_force_constant_N_per_m": {"La": 232, "Zn": 178, "F": 89}, "rms_displacement_along_one_axis_at_298_K_Å": {"La": 0.088, "Zn": 0.093, "F": 0.164}, "rms_displacement_along_one_axis_at_0_K_Å": {"La": 0.035, "Zn": 0.042, "F": 0.075}, "rms_displacement_by_axis_at_298_K_Å": {"La": {"a": 0.084, "b": 0.093, "c": 0.088}, "Zn": {"a": 0.089, "b": 0.093, "c": 0.1}, "F": {"a": 0.162, "b": 0.164, "c": 0.164}}}, "structure": {"cell": {"a": 9.331, "b": 6.761, "c": 7.967, "beta": 115.22}, "sites": [["La", "4e", 0, 0.443, 0.25], ["Zn", "4a", 0, 0, 0], ["F", "4e", 0, 0.0861, 0.25], ["F", "8f", 0.0106, 0.304, 0.9692], ["F", "8f", 0.2307, 0.0219, 0.6181]], "relaxed_in": "r²SCAN", "starting_structure": "a calculated one from the Alexandria database"}, "ground_state": {"method": "r²SCAN", "program": "dft", "energy_above_hull_meV_per_atom": 103, "magnetic_order": "none"}, "notes_on_the_results": {"notes": ["The zone's boundary is listed only where a wave doubles the cell. The softest mode there has 55% of its kinetic energy on La, 23% on F and 22% on Zn, and moves the atoms mostly along c."]}, "run_times": {"this_property": ["r²SCAN single point, 27 runs (14 atoms, 4×4×4 k-mesh): 16 to 41 s each on 4 vCPUs (Intel Xeon), summing to 13 min.", "r²SCAN single point, 81 runs (28 atoms, 32 k-points): 8 to 70 s each on 16 vCPUs, summing to 26 min.", "r²SCAN DFPT permittivity and Born charges with their ground state (14 atoms, 48 k-points, further k-points of its own for the field's response): 14 s on 16 vCPUs (Intel Xeon).", "phonopy, phonon spectrum and thermal properties from given force constants (14 atoms): 5 s on 4 vCPUs (AMD EPYC).", "phonopy, phonon density of states from given force constants (14 atoms): 3 s on 4 vCPUs (AMD EPYC).", "phonopy, phonon dispersion from given force constants (14 atoms): 2 s on 4 vCPUs (AMD EPYC).", "Together these used 7.9 vCPU-hours."]}}